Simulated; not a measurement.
{"series": "decomposition of an adsorbed fragment, as the site changes (reaction: BH₂* → BH* + H*; crystal: Si; face: (001)-2×1; cover of the other sites: none; other atom's group: H)", "what_changes": "the site", "about": "These values are gathered from the members' own records, and the series may have further members that aren't given here. A pair of members is compared in the methods that have both. The methods disagree on it if two put it in opposite orders, each by more than any stated margin, and it's otherwise too close to tell if one is within that margin. Signs are counted likewise. A percentage is null where the mean size is within the margin. Agreement between methods doesn't show that they're right.", "quantities": [{"quantity": "the barrier from the lowest earlier minimum on the surface to the saddle, in eV"}, {"quantity": "the largest rise on the whole way from the reactants to the products, any desorption included, in eV"}, {"quantity": "the reaction energy, in eV", "methods_and_checks": ["Plane-wave PAW DFT on slabs in the DFT code, with no zero-point terms. A learned potential proposed the structures, r²SCAN+rVV10 converged them, and any other method is a single point on those. This sort of step missed our check against measurements. Against a barrier that we estimated from the measured lifetime of SiH₃ on Si(001) and an assumed prefactor, with zero-point terms added and the lowest of our mechanisms, r²SCAN+rVV10 was 0.34 eV too low (36% of its size). On the same structures the error was 0.34 eV (37%) in HSE06-D3(BJ), 0.53 eV (56%) in rev-vdW-DF2, 0.40 eV (43%) in RPBE. RPBE has no dispersion term, so can put a state that dispersion binds, as it does a large adsorbed molecule, far too high. The methods' agreement is therefore also counted without it."], "members": [{"member": "at neighbouring atoms of two dimers in one row (Si–BH₂ and Si–H)", "note": "Its own record lists a doubt. ", "r²SCAN+rVV10": -0.75, "HSE06-D3(BJ)": -0.66, "rev-vdW-DF2": -0.61, "RPBE": -0.62}, {"member": "at the two atoms of one dimer (Si–BH₂ and Si–H)", "note": "Its own record lists a doubt. In one of its states a bare dimer is flat, and the methods disagree on what that costs.", "r²SCAN+rVV10": -0.77, "HSE06-D3(BJ)": -0.69, "rev-vdW-DF2": -0.63, "RPBE": -0.64}], "agreement": {"margin": 0.03, "all methods but RPBE": {"on_each_member's_sign": {"agree": 2, "disagree": 0}, "on_each_pair's_order": {"agree": 0, "disagree": 0, "too_close_to_tell": 1}}, "all methods": {"on_each_member's_sign": {"agree": 2, "disagree": 0}, "on_each_pair's_order": {"agree": 0, "disagree": 0, "too_close_to_tell": 1}}, "HSE06-D3(BJ) against r²SCAN+rVV10": {"on_each_member's_sign": {"agree": 2, "disagree": 0}, "on_each_pair's_order": {"agree": 0, "disagree": 0, "too_close_to_tell": 1}, "mean_difference": 0.085, "mean_absolute_difference_as_percent_of_the_mean_size": 11.2, "mean_absolute_difference_in_changes_between_members_as_percent_of_their_mean_size": null}, "rev-vdW-DF2 against r²SCAN+rVV10": {"on_each_member's_sign": {"agree": 2, "disagree": 0}, "on_each_pair's_order": {"agree": 0, "disagree": 0, "too_close_to_tell": 1}, "mean_difference": 0.14, "mean_absolute_difference_as_percent_of_the_mean_size": 18.4, "mean_absolute_difference_in_changes_between_members_as_percent_of_their_mean_size": null}, "RPBE against r²SCAN+rVV10": {"on_each_member's_sign": {"agree": 2, "disagree": 0}, "on_each_pair's_order": {"agree": 0, "disagree": 0, "too_close_to_tell": 1}, "mean_difference": 0.13, "mean_absolute_difference_as_percent_of_the_mean_size": 17.1, "mean_absolute_difference_in_changes_between_members_as_percent_of_their_mean_size": null}}}]}